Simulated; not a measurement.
{"formula": "TaRu2Rh", "space_group": "P4/mmm", "property": "orbital make-up of the electronic states", "method": {"name": "r²SCAN, with Löwdin's projections of the states", "program": "our DFT code", "known_error": "In our tests on 61 crystals, our DFT code and VASP agreed within 0.05 eV on a centre and 1 point on a share nine times in ten, but another choice of orbitals often changes a share by 10 to 60% of itself, and typically moves a centre by 0.1 eV, or by 0.3 for an early metal's d and 0.7 for a metal's p."}, "notes": ["Our DFT code projects the states on free atoms' orbitals, made orthogonal by Löwdin's method, and our own script averages over energy, so counts and shares are approximate.", "A shell's centre is the mean energy of the middle 80% of its filled states, over all its element's atoms, and its marks are the means around their 10% and 90% points. Its count includes its share of the bonds, so a formally empty shell has one too.", "Energies are from the Fermi level, and states are counted down to −12 eV, or −17 for Ta 5d. A shell may have gaps between its marks, so its centre is a mean and needn't be a level. Weight in a distant band can pull a mark far out, and the centre too.", "Densities of states are of both spins, and are converged to about 5%, except beside narrow peaks and in dips. Those at the Fermi level are averaged over about 0.1 eV, so beside a steep edge they take in its tail.", "The rest of the states lies in shells that aren't named, such as most elements' outer s, or in no orbital, as between the atoms. Most metals' empty p shells aren't projected on, so their neighbours' counts and shares take in part of that weight.", "These states are calculated without spin–orbit coupling, which would split Ta 5d."], "structure": {"cell": {"a": 3.855, "c": 3.895}, "sites": [["Ta", "1a", 0, 0, 0], ["Ru", "2e", 0, 0.5, 0.5], ["Rh", "1c", 0.5, 0.5, 0]], "relaxed_in": "r²SCAN", "starting_structure": "a calculated one from the Alexandria database"}, "values": {"filled_shells": {"Ta 5d": {"electrons_per_atom": 3.8, "centre_eV": -2.97, "lower_mark_eV": -5.2, "upper_mark_eV": -0.7}, "Ru 4d": {"electrons_per_atom": 7.2, "centre_eV": -2.64, "lower_mark_eV": -5.0, "upper_mark_eV": -0.6}, "Rh 4d": {"electrons_per_atom": 8.2, "centre_eV": -3.07, "lower_mark_eV": -5.1, "upper_mark_eV": -0.9}}, "states_at_the_fermi_level_per_eV_per_atom": 0.93, "mean_states_per_eV_per_atom_in_ranges_from_the_fermi_level": {"−1.5 to 0 eV": 1.2, "−0.3 to 0 eV": 0.95, "0 to 0.3 eV": 0.87, "0 to 1.5 eV": 0.59}, "shares_at_the_fermi_level_percent": {"Ru 4d": 61, "Rh 4d": 16, "Ta 5d": 11, "the rest": 12}, "states_at_the_fermi_level_per_eV_per_atom_of_its_element": {"Ta 5d": 0.42, "Ru 4d": 1.13, "Rh 4d": 0.58}}, "ground_state": {"method": "r²SCAN", "program": "our DFT code", "energy_above_hull_meV_per_atom": 40, "magnetic_order": "none"}, "notes_on_the_results": {"notes": ["Within 1.5 eV of the Fermi level the density of states, per eV and atom and averaged over about 0.1 eV, is highest (1.36) at −0.95 eV. Within 1.5 eV of the Fermi level it is lowest (0.42) at +0.85 eV."]}, "run_times": {"this_property": ["Our DFT code, r²SCAN single point with density of states (4 atoms, 9×9×9 k-mesh, 17×17×17 k-mesh for the density of states): 19 s on 4 vCPUs (AMD EPYC)."]}}